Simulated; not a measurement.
{"formula": "CuInZrSe3", "space_group": "P2_1/m", "property": "orbital make-up of the electronic states", "method": {"name": "r²SCAN, with Löwdin's projections of the states", "program": "our DFT code", "known_error": "In our tests on 61 crystals, our DFT code and VASP agreed within 0.05 eV on a centre and 1 point on a share nine times in ten, but another choice of orbitals often changes a share by 10 to 60% of itself, and typically moves a centre by 0.1 eV, or by 0.3 for an early metal's d and 0.7 for a metal's p."}, "notes": ["Our DFT code projects the states on free atoms' orbitals, made orthogonal by Löwdin's method, and our own script averages over energy, so counts and shares are approximate.", "A shell's centre is the mean energy of the middle 80% of its filled states, over all its element's atoms, and its marks are the means around their 10% and 90% points. Its count includes its share of the bonds, so a formally empty shell has one too.", "Energies are from the valence-band top, and states are counted down to −12 eV, or −17 for In 5s, In 5p, Zr 4d and Se 4p. A shell may have gaps between its marks, so its centre is a mean and needn't be a level. Weight in a distant band can pull a mark far out, and the centre too.", "The shares of the highest filled and the lowest empty state are means over any states that are degenerate with them. Those within 0.3 eV can differ, since a flatter band nearby can outweigh that state.", "The rest of the states lies in shells that aren't named, such as most elements' outer s, or in no orbital, as between the atoms. Most metals' empty p shells aren't projected on, so their neighbours' counts and shares take in part of that weight.", "These states are calculated without spin–orbit coupling, which would split In 5p and Se 4p.", "The remaining notes are on the crystal's structure and ground state.", "r²SCAN puts Cu's and Ag's filled d levels too high, so such a compound's gap is typically 0.6 to 1.1 eV too narrow, and can close."], "values": {"filled_shells": {"Cu 3d": {"electrons_per_atom": 9.7, "centre_eV": -2.63, "lower_mark_eV": -4.1, "upper_mark_eV": -1.3}, "In 5s": {"electrons_per_atom": 1.8, "centre_eV": -3.59, "lower_mark_eV": -6.1, "upper_mark_eV": -1.0}, "In 5p": {"electrons_per_atom": 1.0, "centre_eV": null, "lower_mark_eV": null, "upper_mark_eV": -1.8}, "Zr 4d": {"electrons_per_atom": 2.7, "centre_eV": null, "lower_mark_eV": null, "upper_mark_eV": -1.3}, "Se 4p": {"electrons_per_atom": 4.6, "centre_eV": -3.4, "lower_mark_eV": -5.4, "upper_mark_eV": -1.2}}, "shares_within_0.3_eV_of_the_valence_band_top_percent": {"Se 4p": 52, "Cu 3d": 25, "Zr 4d": 11, "In 5s": 9, "In 5p": 1, "the rest": 2}, "shares_within_0.3_eV_of_the_conduction_band_bottom_percent": {"Zr 4d": 74, "Se 4p": 13, "In 5p": 3, "Cu 3d": 2, "In 5s": 1, "the rest": 6}, "shares_of_the_highest_filled_state_percent": {"Se 4p": 58, "In 5s": 24, "Cu 3d": 7, "Zr 4d": 7, "In 5p": 1, "the rest": 3}, "shares_of_the_lowest_empty_state_percent": {"Zr 4d": 82, "Se 4p": 10, "In 5p": 2, "Cu 3d": 1, "the rest": 5}}, "structure": {"cell": {"a": 8.733, "b": 3.86, "c": 9.292, "beta": 110.12}, "sites": [["Cu", "2e", 0.0817, 0.25, 0.0988], ["In", "2e", 0.2167, 0.25, 0.7503], ["Zr", "2e", 0.6877, 0.25, 0.6658], ["Se", "2e", 0.1108, 0.25, 0.3681], ["Se", "2e", 0.5385, 0.25, 0.3473], ["Se", "2e", 0.7786, 0.25, 0.9663]], "relaxed_in": "r²SCAN", "starting_structure": "a calculated one from the Alexandria database"}, "ground_state": {"method": "r²SCAN", "program": "our DFT code", "energy_above_hull_meV_per_atom": 61, "magnetic_order": "none"}, "notes_on_the_results": {"notes": ["Part of In 5p lies far down, among the s bands, which pull its lower mark down to −13.6 eV, and can pull its centre too, which comes out at −5.59 eV, so neither is given as a value.", "Part of Zr 4d lies far down, among the s bands, which pull its lower mark down to −9.4 eV, and can pull its centre too, which comes out at −3.51 eV, so neither is given as a value."]}, "run_times": {"this_property": ["Our DFT code, r²SCAN single point with density of states (12 atoms, 128 k-points, 686-point k-mesh for the density of states): 42 s on 16 vCPUs (AMD EPYC)."]}}